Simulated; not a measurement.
{"step": "SiCl2CH3* → CH3* + SiCl2*", "face": "TaSi₂(10-12)", "about": "Part of a network of reactions for the thermal atomic layer deposition of TaSi2 on itself. The slab was cut from the crystal at rev-vdW-DF2's lattice (a = 4.800, c = 6.586 Å), and is 7.6 Å thick, with its lowest 52% of atoms held and Si outermost. In rev-vdW-DF2 it had the lowest surface energy of 24 endings of 6 low-index faces that aren't polar, each in its smallest cell, at chemical potentials midway between those of the film's equilibria with its two neighbouring solids. In rev-vdW-DF2's tests of this slab with Cl, CO and an adatom, a finer k-mesh than the energies' moved an energy of adsorption by up to 0.009 eV (0.6%), a wider cell (where the site was the same) by 0.01 eV (0.7%), and more held layers by 0.06 eV (3.8%), where the percentages are of those energies' mean size.", "method": "Plane-wave PAW DFT in our DFT code. rev-vdW-DF2 made the structures and vibrations, from starts that learned potentials proposed, and r²SCAN+rVV10, optB88-vdW and RPBE are single points on those structures. optB88-vdW is close kin to rev-vdW-DF2, so their agreement shows little, and RPBE has no dispersion, so it binds large fragments too weakly. A star marks what is adsorbed. Each fragment is alone in its cell on a clean face, where a film that grows is crowded and rough. Energies are electronic, with no zero-point energy unless they say so. The slab is Ta27Si60, with its lowest 45 atoms held, in a cell of 1.53 nm² by 25 Å, with a dipole correction. Its k-mesh is 2×2 shifted for structures and 3×3 shifted for energies, which are extrapolated from a Gaussian smearing of 0.2 eV. Each energy had a search for lower electronic states. rev-vdW-DF2's also tested for a magnet, and the other methods have spin only where it found one. Wavenumbers are with the slab held still, so by the reduced mass the stretch of a bond to one of its atoms is too low, by up to about half where that atom is much the lighter. Reactants and products are each at their lowest found, and apart, from runs that aren't among those timed here. Atoms count as bonded within 1.22 times the sum of their covalent radii plus 0.1 Å, and hollows of different stacking aren't told apart.", "search": "The learned potential PET-MAD began 18 scans and 40 guesses with the bonds half made, and refined the lowest, which it also tried at 24 other places. Another learned potential climbed from 32 copies of the lowest tops. DFT tried 3 of the lowest paths, and a lower one may exist. Moves between sites and conformers are taken to be faster than the step. One calculator jumped between all these structures, which is the likely cause of any warning on its trajectory's energy.", "known_errors": ["Against 15 barriers of small molecules on Ru, Rh, Ir and NiAl, derived from measurements (three are those of functionals that match molecular beams, one of them RPBE), the mean absolute error was 0.41 eV (46% of the mean size) in rev-vdW-DF2, 0.50 (55%) in r²SCAN+rVV10, 0.35 (39%) in optB88-vdW and 0.16 (18%) in RPBE. On average rev-vdW-DF2 put the 7 from the gas 0.56 eV (77%) too low, the 5 splittings on the surface 0.29 eV (31%) too low and the 3 recombinations 0.28 eV (22%) too high. In rev-vdW-DF2, 29 differences between them of over 0.2 eV (0.87 on average) were 58% off, and 86% had the right sign. So rev-vdW-DF2 missed our pass mark (0.2 eV and 25%, with differences under 50% off and 85% right in sign). RPBE met it. Trends between faces are barely tested. No measured case had a halogen, a precursor or a large ligand, or was on Mo or a silicide.", "A random 162 steps were searched again on PET-MAD alone, about three times as hard and from another seed. In rev-vdW-DF2 its top was over 0.1 eV lower (about 14% of a typical barrier) in 24, and that much higher in 11. Only 10 of the lower ones were converged saddles that lead to the products, and those were at most 0.5 eV lower.", "As a test of the program alone, VASP made r²SCAN+rVV10 single points on the same structures for 1099 steps of smaller fragments without spin. Its barriers differed from our DFT code's by a mean 0.004 eV (0.6% of their mean size), and by at most 0.03."], "outcome": "The top is a saddle that was converged on DFT's forces, with a negative curvature along its mode. DFT relaxations from its two sides gave the structures before and after it. Those could stop at 0.05 eV/Å, so either may be a shelf and no true minimum.", "top_above_the_reactants_eV": {"rev-vdW-DF2": 0.8, "r²SCAN+rVV10": 0.76, "optB88-vdW": 0.88, "RPBE": 0.81, "range": "0.12 eV, 15% of their mean size (0.12 eV without RPBE)"}, "reaction_energy_eV": {"rev-vdW-DF2": 0.09, "r²SCAN+rVV10": -0.01, "optB88-vdW": 0.15, "RPBE": 0.15, "range": "0.16 eV, of values near zero (0.16 eV without RPBE)", "signs": "too near zero to tell"}, "rates": {"about": "By transition-state theory, at kT/h over the highest in free energy of the top and the two sides, with no tunnelling, diffusion or count of equivalent paths. Where two fragments meet, a constant is per site, and is to be multiplied by both coverages. The adsorbate's atoms vibrate harmonically on a rigid slab, with imaginary modes and those under 50 cm⁻¹ raised to that, which understates the entropy of what is loosely bound.", "°C": [200, 300, 400], "forward": {"rev-vdW-DF2_zero_point_change_to_the_top_eV": -0.03, "rev-vdW-DF2_prefactor_over_the_top_at_300_°C_per_s": "1.7e+12", "log10_rate_constant_per_s": {"rev-vdW-DF2": [4.1, 5.5, 6.5], "r²SCAN+rVV10": [4.5, 5.9, 6.8], "optB88-vdW": [3.2, 4.8, 5.9], "RPBE": [3.9, 5.4, 6.4], "range": [1.3, 1.1, 0.9], "range_without_RPBE": [1.3, 1.1, 0.9]}}, "backward": {"rev-vdW-DF2_zero_point_change_to_the_top_eV": -0.01, "rev-vdW-DF2_prefactor_over_the_top_at_300_°C_per_s": "3.3e+12", "log10_rate_constant_per_s": {"rev-vdW-DF2": [5.0, 6.3, 7.3], "r²SCAN+rVV10": [4.4, 5.9, 6.9], "optB88-vdW": [4.9, 6.2, 7.2], "RPBE": [5.5, 6.7, 7.6], "range": [1.1, 0.8, 0.7], "range_without_RPBE": [0.6, 0.4, 0.4]}}}, "in_rev-vdW-DF2": {"apart": {"SiCl2CH3*": "Si to 1 Ta", "CH3*": "C to 1 Si and 1 Ta; H to 1 Ta", "SiCl2*": "Si to 1 Si and 1 Ta"}, "along_the_path": {"before": {"eV_against_the_top_on_the_structures_mesh": -0.73, "parting_C1–Si5_Å": 1.88, "bonded": "Si to 1 Ta"}, "top": {"eV_against_the_top_on_the_structures_mesh": 0.0, "parting_C1–Si5_Å": 2.18, "bonded": "C to 1 Si; Si to 1 Si and 1 Ta"}, "after": {"eV_against_the_top_on_the_structures_mesh": -0.81, "parting_C1–Si5_Å": 3.77, "bonded": "C to 1 Si; Si to 1 Si and 1 Ta"}}, "at_the_top": {"bonds_to_the_slab_Å": {"C1–Si(s)": [2.2], "Si5–Si(s)": [2.5], "Si5–Ta(s)": [2.59]}, "own_bonds_Å": {"C1–H2": 1.1, "C1–H3": 1.1, "C1–H4": 1.1, "C1–Si5": 2.18, "Si5–Cl6": 2.1, "Si5–Cl7": 2.11}, "bader_charge_e": -0.5, "bader_charges_e": {"C1": -0.74, "H2": 0.09, "H3": 0.06, "H4": 0.05, "Si5": 1.52, "Cl6": -0.73, "Cl7": -0.74}, "work_function_eV": {"clean": 4.94, "with_it": 4.93}, "d_band_centre_of_the_bonded_atoms_when_clean_eV": 0.62, "largest_move_of_a_slab_atom_Å": 0.16, "wavenumbers_cm-1": "184i 31 59 77 107 126 157 215 278 289 367 468 491 618 704 1198 1358 1377 2924 2971 3035", "structure_Å": "C1 0.00 0.00 2.11; H2 0.14 0.47 3.10; H3 0.99 -0.43 1.91; H4 -0.76 -0.79 2.21; Si5 -0.86 1.96 1.69; Cl6 -2.26 1.83 3.25; Cl7 0.75 3.01 2.56; Si(s) -0.08 0.36 -0.06; Ta(s) -1.62 2.33 -0.75"}}, "run_times": ["a search for a fragment's poses with the learned potential PET-MAD (94 atoms): 879 s on 16 vCPUs (Intel Xeon).", "a search for a step's saddles with the learned potential PET-MAD (94 atoms): 927 s on 16 vCPUs (Intel Xeon).", "rev-vdW-DF2 search for a saddle and its ends in our DFT code, with the learned potential PET-MAD choosing the steps, 2 runs (94 atoms): 1,108 to 1,582 s each on 16 vCPUs (Intel Xeon).", "rev-vdW-DF2 relaxation of a slab in our DFT code (87 atoms): 36 s on 16 vCPUs (AMD EPYC).", "rev-vdW-DF2 single point on a slab in our DFT code, with a search for lower electronic states, 3 runs (87 to 94 atoms): 24 to 390 s each on 16 vCPUs (AMD EPYC).", "r²SCAN+rVV10 single point on a slab in our DFT code, with a search for lower electronic states, 2 runs (87 to 94 atoms): 135 to 437 s each on 16 vCPUs (AMD EPYC, Intel Xeon).", "optB88-vdW single point on a slab in our DFT code, with a search for lower electronic states, 2 runs (87 to 94 atoms): 43 to 124 s each on 16 vCPUs (AMD EPYC, Intel Xeon).", "RPBE single point on a slab in our DFT code, with a search for lower electronic states, 2 runs (87 to 94 atoms): 48 to 60 s each on 16 vCPUs (AMD EPYC).", "searches for saddles and their ends with a learned potential, and not DFT (94 atoms): 16 s on one shared H100.", "rev-vdW-DF2 force constants of an adsorbate by finite differences in our DFT code, 2 runs (94 atoms): 332 to 503 s each on 16 vCPUs (AMD EPYC)."]}